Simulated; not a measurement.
{"formula": "FeV4O12", "space_group": "P1", "property": "refractive index and optical absorption", "method": {"name": "r²SCAN+U by independent particles, moved to HSE06's gap, without excitons, local fields, phonons or spin–orbit coupling", "program": "dft", "known_error": "We have no test on magnets, and in our tests on 54 other crystals with direct gaps over 1.2 eV, it missed the refractive index measured below the gap by 3% on average."}, "notes": ["In a magnet one shift for all transitions is crude, and those within an ion's own shell, which colour many such crystals, are missing.", "The onsets share the error of HSE06's gap. In our tests on 44 magnetic insulators of 3d metals, HSE06 missed the measured gap, mostly an edge of absorption, by 0.7 eV on average, and was usually too wide.", "The remaining notes are on the crystal's structure and ground state.", "In our tests on oxides, the gap in r²SCAN with a U missed measured ones by 0.5 eV on average, and was about as often too wide as too narrow.", "r²SCAN+U can choose the wrong magnetic order, or give one to a crystal that really has none."], "values": {"refractive_index_at_long_wavelengths": 2.12, "electronic_permittivity": 4.52, "refractive_index_at_589_nm": 2.23, "refractive_index_at_589_nm_by_polarisation": {"at 14° from a": 2.13, "at 42° from b": 2.2, "at 44° from c": 2.36}, "birefringence_at_long_wavelengths": 0.179, "birefringence_at_589_nm": 0.231, "abbe_number": null, "onset_of_direct_absorption_at_1_per_μm_eV": 2.86, "onset_above_band_gap_eV": 0.14, "onset_of_direct_absorption_at_10_per_μm_eV": 4.25, "direct_absorption_at_589_nm_per_μm": 0, "efficiency_of_an_ideal_solar_cell_0.5_μm_thick_by_direct_absorption_percent": 6.6}, "structure": {"cell": {"a": 5.927, "b": 6.534, "c": 6.575, "alpha": 78.11, "beta": 75.57, "gamma": 76.08}, "sites": [["Fe", "1a", 0, 0, 0], ["V", "1a", 0.053, 0.8396, 0.5366], ["V", "1a", 0.5251, 0.226, 0.3172], ["V", "1a", 0.5278, 0.7232, 0.7177], ["V", "1a", 0.9995, 0.4389, 0.1576], ["O", "1a", 0.0562, 0.2962, 0.9624], ["O", "1a", 0.0801, 0.9626, 0.286], ["O", "1a", 0.2315, 0.367, 0.2997], ["O", "1a", 0.3305, 0.6784, 0.5772], ["O", "1a", 0.372, 0.908, 0.8955], ["O", "1a", 0.5096, 0.0461, 0.5347], ["O", "1a", 0.5302, 0.5323, 0.9159], ["O", "1a", 0.6615, 0.0939, 0.1144], ["O", "1a", 0.7244, 0.3897, 0.3214], ["O", "1a", 0.8369, 0.684, 0.5868], ["O", "1a", 0.9739, 0.0185, 0.7018], ["O", "1a", 0.9747, 0.6964, 0.0521]], "relaxed_in": "r²SCAN+U (U = 2.5 eV on Fe and 1 eV on V)", "starting_structure": "a calculated one from the Alexandria database"}, "ground_state": {"method": "r²SCAN+U", "program": "dft", "energy_above_hull_meV_per_atom": 107, "magnetic_order": "antiferromagnetic", "kind_of_order_is_decided_in_this_method": false}, "notes_on_the_results": {"notes": ["Every transition is moved up by 1.33 eV, which makes the least direct gap 2.74 eV, as in HSE06. The band gap in HSE06 is 2.71 eV, and without phonons nothing is absorbed between the two.", "The transition across r²SCAN+U's least direct gap is forbidden or nearly so: its Kane energy 2|p|²/m is under 0.01 eV. No transition at that point up to 3.0 eV higher has a mean Kane energy of 1 eV.", "The polarisations' onsets lie close together: their spread, from where one reaches 1 per μm to where all do, is 0.05 eV.", "Up to 10 eV, the mean ε₂, smoothed by 0.1 eV, has peaks of 0.95 at 3.0 eV, 6.1 at 5.5 eV and 4.7 at 7.9 eV.", "The mean index rises by 0.1084 from 656 to 486 nm, for an Abbe number of 11.4, which doesn't count, since the crystal absorbs at or near those wavelengths.", "The mean indices, the absorption, its onsets and the efficiency are from n and k averaged over the three principal polarisations, whose permittivities are the eigenvalues of the complex tensor. The electronic permittivity is the mean of those eigenvalues in the static limit, and so needn't be the mean index squared.", "Sunlight (AM1.5G) offers 3.9 mA/cm² above the band gap of 2.71 eV, of which a film 500 nm thick on a mirror, with no reflection at its front, absorbs 3.0. With only the radiative loss of a perfect absorber with that gap, a film's efficiency would be 6.6%.", "The remaining notes are on the crystal's structure and ground state.", "The crystal's relaxation began in space group C2 with 17 atoms in the primitive cell, and didn't keep that symmetry."]}, "run_times": {"this_property": ["HSE06 single point with band energies (34 atoms, 16 k-points, bands at 4 k-points, spin-polarised): 91 s on 16 vCPUs (AMD EPYC).", "r²SCAN+U single point with independent-particle optics (34 atoms, 192 k-points, 96-point k-mesh for the optics, 292 bands, k·p interpolation between the k-points, spin-polarised): 6.8 min on 16 vCPUs (AMD EPYC).", "r²SCAN+U single point with independent-particle optics (34 atoms, 192 k-points, 1 k-point for the optics, 94 empty bands, spin-polarised): 16 min on 16 vCPUs (AMD EPYC).", "Together these used 6.6 vCPU-hours."]}}